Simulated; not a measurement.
{"formula": "HfCuSi2", "space_group": "P4/nmm", "property": "phonon spectrum", "method": {"name": "harmonic phonons by finite displacements in r²SCAN", "program": "The DFT code for the forces and phonopy 4.13 for the interpolation, with our own scripts for the force constants and sums", "known_error": "In our tests on crystals that r²SCAN makes metals without moments, the entropy at 298 K was typically 2% from the measured one and at worst 13% too low (13 crystals), the highest optical frequency at Γ, without any longitudinal shift, typically 4% and at worst 14% (14), and the zone's boundary wasn't tested."}, "notes": ["The force constants are from frozen waves at 10 distinct wavevectors, on a superlattice that is at least 14 Å across.", "The electrons are smeared by 0.15 eV, which weakens any anomaly that comes from the Fermi surface.", "The sums over the modes are given whether or not the crystal survives to each temperature, and leave out anharmonicity, thermal expansion and the electrons' part.", "The k-points can move a metal's low modes far: in our tests a denser mesh raised one by half in one metal, and made a large imaginary one real in another.", "An instability that the Fermi surface causes between the calculated wavevectors could be missed, as could a weak one to a uniform strain.", "The Debye temperature is that of a Debye spectrum with the same mean frequency, and can lie far from the usual one, which rests on the sound waves.", "The dispersion's lines are in the reciprocal axes of the conventional cell, and run from Γ up to the wave that doubles the primitive cell. A point with * is interpolated, which is least sure for the lowest branches, and can make a real mode imaginary.", "The values leave out spin–orbit coupling."], "values": {"has_imaginary_modes": false, "highest_frequency_cm-1": 382, "optical_frequencies_at_gamma_cm-1": [108, 108, 136, 137, 137, 148, 173, 187, 187, 204, 204, 261, 261, 275, 284, 295, 304, 354, 354, 359, 359], "frequencies_at_zone_boundary_cm-1": {"Z": [66, 66, 70, 70, 84, 86, 148, 148, 161, 175, 185, 185, 206, 206, 262, 262, 273, 288, 294, 301, 352, 352, 361, 361], "X": [102, 102, 132, 132, 137, 137, 155, 155, 166, 166, 176, 176, 263, 263, 284, 284, 303, 303, 307, 307, 352, 352, 376, 376], "R": [106, 106, 124, 124, 137, 137, 156, 156, 165, 165, 177, 177, 263, 263, 284, 284, 302, 302, 308, 308, 353, 353, 376, 376], "M": [112, 112, 123, 123, 131, 131, 140, 140, 157, 157, 171, 171, 202, 202, 291, 291, 300, 300, 328, 328, 356, 356, 382, 382], "A": [116, 116, 118, 118, 137, 137, 142, 142, 157, 157, 169, 169, 202, 202, 286, 286, 295, 295, 314, 314, 362, 362, 381, 381]}, "dispersion_cm-1": {"(ζ, 0, 0)": {"ζ = 0": [0, 0, 0, 108, 108, 136, 137, 137, 148, 173, 187, 187, 204, 204, 261, 261, 275, 284, 295, 304, 354, 354, 359, 359], "ζ = 1/8*": [41, 44, 60, 99, 112, 128, 141, 143, 153, 172, 195, 199, 201, 201, 267, 273, 276, 286, 296, 307, 353, 356, 359, 362], "ζ = 1/4*": [77, 84, 93, 107, 117, 124, 150, 151, 154, 170, 190, 192, 214, 236, 277, 277, 288, 296, 300, 312, 352, 357, 362, 368], "ζ = 3/8*": [93, 109, 110, 116, 136, 137, 150, 156, 159, 171, 179, 182, 240, 272, 277, 281, 289, 304, 307, 313, 351, 355, 371, 374], "ζ = 1/2": [102, 102, 132, 132, 137, 137, 155, 155, 166, 166, 176, 176, 263, 263, 284, 284, 303, 303, 307, 307, 352, 352, 376, 376]}, "(ζ, ζ, 0)": {"ζ = 0": [0, 0, 0, 108, 108, 136, 137, 137, 148, 173, 187, 187, 204, 204, 261, 261, 275, 284, 295, 304, 354, 354, 359, 359], "ζ = 1/8*": [52, 57, 87, 101, 108, 125, 138, 149, 157, 170, 193, 195, 198, 219, 269, 277, 280, 289, 297, 310, 353, 359, 359, 363], "ζ = 1/4": [84, 103, 109, 113, 119, 136, 138, 155, 161, 163, 178, 187, 196, 277, 277, 280, 293, 297, 297, 315, 357, 362, 368, 370], "ζ = 3/8*": [105, 118, 120, 121, 131, 134, 138, 139, 158, 163, 168, 176, 200, 232, 287, 293, 296, 301, 323, 323, 361, 361, 378, 378], "ζ = 1/2": [112, 112, 123, 123, 131, 131, 140, 140, 157, 157, 171, 171, 202, 202, 291, 291, 300, 300, 328, 328, 356, 356, 382, 382]}, "(0, 0, ζ)": {"ζ = 0": [0, 0, 0, 108, 108, 136, 137, 137, 148, 173, 187, 187, 204, 204, 261, 261, 275, 284, 295, 304, 354, 354, 359, 359], "ζ = 1/8*": [17, 17, 23, 104, 104, 130, 139, 139, 152, 173, 187, 187, 204, 204, 261, 261, 275, 285, 295, 304, 354, 354, 360, 360], "ζ = 1/4*": [34, 34, 45, 95, 95, 117, 143, 143, 157, 174, 186, 186, 205, 205, 262, 262, 274, 286, 294, 303, 353, 353, 360, 360], "ζ = 3/8*": [51, 51, 66, 83, 83, 102, 146, 146, 160, 174, 185, 185, 206, 206, 262, 262, 273, 287, 294, 302, 353, 353, 361, 361], "ζ = 1/2": [66, 66, 70, 70, 84, 86, 148, 148, 161, 175, 185, 185, 206, 206, 262, 262, 273, 288, 294, 301, 352, 352, 361, 361]}}, "density_of_states": {"bin_width_cm-1": 20, "percent_of_modes": [0, 0, 1, 2, 4, 9, 10, 11, 9, 5, 3, 2, 2, 5, 12, 9, 1, 6, 10, 0]}, "mean_frequency_cm-1": 223, "mean_frequency_by_element_cm-1": {"Hf": 130, "Cu": 176, "Si": 292}, "debye_temperature_of_the_mean_frequency_K": 427, "widest_gap_cm-1": 24, "branch_groups": [{"branches": 20, "range_cm-1": [0, 328], "kinetic_energy_percent": {"Si": 42, "Hf": 30, "Cu": 29}}, {"branches": 4, "range_cm-1": [352, 382], "kinetic_energy_percent": {"Si": 92}}], "zero_point_energy_meV_per_atom": 41.4, "vibrational_free_energy_meV_per_atom": {"50 K": 41, "100 K": 39, "200 K": 25, "298 K": 2, "600 K": -111, "1000 K": -320}, "vibrational_entropy_J_per_K_mol_atoms": {"50 K": 1.7, "100 K": 7.3, "200 K": 18.6, "298 K": 27.1, "600 K": 43.5, "1000 K": 56.0}, "isochoric_heat_capacity_J_per_K_mol_atoms": {"50 K": 4.4, "100 K": 12.2, "200 K": 19.9, "298 K": 22.4, "600 K": 24.3, "1000 K": 24.7}, "isochoric_specific_heat_at_298_K_J_per_g_K": 0.3, "mean_on_site_force_constant_N_per_m": {"Hf": 200, "Cu": 130, "Si": 149}, "rms_displacement_along_one_axis_at_298_K_Å": {"Hf": 0.058, "Cu": 0.074, "Si": 0.071}, "rms_displacement_along_one_axis_at_0_K_Å": {"Hf": 0.028, "Cu": 0.041, "Si": 0.048}, "rms_displacement_by_axis_at_298_K_Å": {"Hf": {"c": 0.057, "perpendicular to c": 0.058}, "Cu": {"c": 0.08, "perpendicular to c": 0.07}, "Si": {"c": 0.078, "perpendicular to c": 0.068}}}, "structure": {"origin_choice": 2, "cell": {"a": 3.661, "c": 8.991}, "sites": [["Hf", "2c", 0.25, 0.25, 0.2662], ["Cu", "2a", 0.75, 0.25, 0], ["Si", "2b", 0.75, 0.25, 0.5], ["Si", "2c", 0.25, 0.25, 0.8299]], "relaxed_in": "r²SCAN", "starting_structure": "a calculated one from the Materials Project"}, "ground_state": {"method": "r²SCAN", "program": "dft", "energy_above_hull_meV_per_atom": 8, "magnetic_order": "none"}, "notes_on_the_results": {"notes": ["The zone's boundary is listed only where a wave doubles the cell. The softest mode there has 52% of its kinetic energy on Hf, 37% on Cu and 12% on Si, and moves the atoms mostly perpendicular to c. Cu moves furthest."]}, "run_times": {"this_property": ["r²SCAN single point (8 atoms, 1,024 k-points): 21 s on 4 vCPUs (AMD EPYC).", "r²SCAN single point, 45 runs: from 25 s (8 atoms, 1,024 k-points) to 4.8 min (32 atoms, 256 k-points) on 16 vCPUs, summing to 76 min.", "phonopy, phonon spectrum and thermal properties from given force constants (8 atoms): 2 s on 4 vCPUs (AMD EPYC).", "phonopy, phonon density of states from given force constants (8 atoms): 2 s on 4 vCPUs (Intel Xeon).", "phonopy, phonon dispersion from given force constants (8 atoms): 1 s on 4 vCPUs (AMD EPYC).", "Together these used 20 vCPU-hours."]}}